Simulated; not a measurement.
{"formula": "HfTiAu6", "space_group": "C2/m", "property": "plasma frequency and Fermi velocity", "method": {"name": "r²SCAN", "program": "The DFT code and BoltzTraP2 26.3.1", "known_error": "In our tests on 28 metals, its plasma frequencies missed the measured ones by 13% in the median and were mostly too high, most of all in the magnets Fe and FeSn, at 1.7 and 2.6 times the measured."}, "notes": ["BoltzTraP2 interpolated the bands from 1667 irreducible k-points. The sums over the Fermi surface are at 300 K, without spin–orbit coupling. The plasma frequency is Drude's, unscreened. All electrons are taken to have one mean free path λ, which isn't calculated. Correlations that make electrons heavier are left out.", "These are the figures of the magnetic order that is given, and can change much with that order.", "The remaining notes are on the crystal's structure and ground state.", "r²SCAN can give a metal moments that are too large, or that the real one lacks, and can choose the wrong order."], "values": {"plasma_frequency_eV": 3.67, "rms_fermi_velocity_1e5_m_per_s": 4.73, "resistivity_times_mean_free_path_1e-16_ohm_m2": 18.2, "lowest_plasma_frequency_eV": 2.9, "highest_plasma_frequency_eV": 4.32, "resistivity_times_mean_free_path_along_best_axis_1e-16_ohm_m2": 13.0, "resistivity_times_mean_free_path_along_worst_axis_1e-16_ohm_m2": 28.5}, "structure": {"cell": {"a": 8.865, "b": 4.255, "c": 8.483, "beta": 118.67}, "sites": [["Hf", "2a", 0, 0, 0], ["Ti", "2c", 0, 0, 0.5], ["Au", "4i", 0.2485, 0, 0.8708], ["Au", "4i", 0.2511, 0, 0.3785], ["Au", "4i", 0.4989, 0, 0.2509]], "relaxed_in": "r²SCAN", "starting_structure": "a calculated one from the Alexandria database"}, "ground_state": {"method": "r²SCAN", "program": "dft", "energy_above_hull_meV_per_atom": 78, "magnetic_order": "antiferromagnetic"}, "notes_on_the_results": {"notes": ["The plasma frequency is 4.32 eV along b, 3.67 at 15° from c and 2.90 at 15° from the normal to the bc plane, with a root mean square of 3.67. On their own k-mesh, these sums have 0.41 states per eV and atom at the Fermi level.", "The resistivity times λ is 13.0 × 10⁻¹⁶ Ω m² along b, 18.8 at 16° from c and 28.5 at 16° from the normal to the bc plane, with a harmonic mean of 18.2."]}, "run_times": {"this_property": ["r²SCAN single point with band energies, 12 runs (16 atoms, 384 k-points, spin-polarised): from 53 s to 3.6 min (both of those: bands at 333 k-points) on 16 vCPUs, summing to 29 min.", "BoltzTraP2, band interpolation and Boltzmann transport, 4 runs (16 atoms, 18 bands): from 4 s (85 irreducible k-points) to 15 s (1,667 irreducible k-points) on 4 vCPUs (Intel Xeon), summing to 30 s.", "Together these used 7.7 vCPU-hours."]}}